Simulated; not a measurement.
{"formula": "V2O4.875Te0.125", "space_group": "Pmmn", "property": "random alloy", "of": {"alloy": "V2(O1-xTex)5", "x": 0.025}, "method": {"name": "r²SCAN+rVV10 on a special quasirandom cell of 56 atoms, at 0 K and without the entropy of mixing", "program": "The DFT code, and icet 4.0 for the arrangement", "known_error": "We have no test on such alloys, and in our tests on eight alloys of two metals, the mixing energy missed the measured or fitted one by 17 meV per atom on average, and by 48 in Cu–Au."}, "notes": ["In our tests two codes' mixing energies differed by up to 1.3 meV per atom, which here would be 0.07 eV in the interaction parameter.", "In our tests on metals, r²SCAN made strong magnets' moments 14% too large on average, and gave moments to many that have no magnetic order, which can also shift a mixing energy.", "Without a U, r²SCAN's gap in a compound with moments on an open d shell can be several times too narrow, or missing.", "The cell holds a single Te atom, so it shows an isolated impurity and no clusters.", "Te could take 3 kinds of site, and which it prefers wasn't sought.", "The formation energy is relative to bcc V, O₂ molecules and trigonal Te.", "The V₂O₅ on the hull lies 13 meV per atom below a measured form, which is in space group Pmmn (COD 2020756)."], "caution": "Some of these results are doubtful; see the notes after them.", "structure": {"origin_choice": 2, "cell": {"a": 3.569, "b": 11.629, "c": 4.224}, "sites": [["V", "4e", 0.25, 0.1, 0.0901], [{"O": 0.975, "Te": 0.025}, "2a", 0.25, 0.25, 1.0015], [{"O": 0.975, "Te": 0.025}, "4e", 0.25, 0.1025, 0.52], [{"O": 0.975, "Te": 0.025}, "4e", 0.25, 0.5817, 1.0262]], "relaxed_in": "r²SCAN+rVV10", "starting_structure": "one between the relaxed V2O5 and V2Te5, both begun in the structure of V2O5, which is a measured one from the Crystallography Open Database"}, "values": {"mixing_energy_meV_per_atom": -5.1, "interaction_parameter_eV_per_shared_site": -0.295, "formation_energy_eV_per_atom": -2.44, "net_spin_moment_μB_per_atom": null, "mean_sizes_of_spin_moments_in_atomic_spheres_μB": {"V": 0.3}, "density_g_per_cm3": 3.71, "volume_Å3_per_atom": 12.52, "volume_above_vegards_law_percent": -1.4, "mean_lengths_of_the_given_structures_bonds_Å": {"V–O": 1.84, "V–Te": 3.66}}, "ground_state": {"method": "r²SCAN+rVV10", "program": "dft", "energy_above_hull_meV_per_atom": 56}, "notes_on_the_results": {"notes": ["The cell didn't keep the structure that is given, since its atoms moved up to 2.7 Å from their sites, so its values are those of a distorted form.", "The cell has no gap in r²SCAN+rVV10, so HSE06 wasn't run.", "V2Te5 relaxes far from this structure, into space group Cmmm, and the mixing energy and Vegard's law are taken from that form.", "Among measured and predicted phases the hull is of V2O5 (P4/n), V6O13 (C2/m) and VO(TeO3) (P2_1/c), and lies 61 meV per atom below those end members.", "The mixing energy takes the end members on the cell's own k-points, and would be −5.1 meV per atom with them on their usual meshes. In our tests on small cells of metals, the k-points left errors of up to 4 meV per atom in the mixing energy.", "The cell's spins were started in the antiferromagnetic order that was found for V2Te5. No other start was tried, so a lower state may exist, and a real alloy's spins may be disordered. The mixing energy is taken from each end member's own lowest state, which for V2O5 has no moments.", "The cell's net moment of 0.11 μB per atom doesn't count as a value, since it depends on how this one arrangement shares the atoms between the two directions of spin.", "The distances are means over each shared site's 1 or 2 or 3 nearest atoms in the structure that is given, and leave out any bond that the cell has formed since.", "The structure is the supercell's average, in V2O5's symmetry, and the atoms lie up to 2.73 Å from its sites. A learned potential took the relaxation's first steps, and DFT finished it."]}, "run_times": {"this_property": ["r²SCAN+rVV10 single point (14 atoms, 60 k-points, spin-polarised): 15 s on 4 vCPUs (Intel Xeon).", "r²SCAN+rVV10 relaxation, 2 runs (14 atoms): 7 s (224 k-points, 2 steps) and 9 s (60 k-points, 10 steps) on 16 vCPUs (AMD EPYC).", "r²SCAN+rVV10 relaxation (14 atoms, 48 k-points, 2 steps): 8 s on 4 vCPUs (Intel Xeon).", "r²SCAN+rVV10 single point with band energies (14 atoms, 48 k-points, bands at 97 k-points): 4 s on 16 vCPUs (AMD EPYC).", "r²SCAN+rVV10 single point with band energies, 2 runs (14 atoms, 48 k-points): 9 s (bands at 8 k-points) and 10 s (bands at 31 k-points) on 4 vCPUs.", "The learned potential PET-OMat, first guess at the structure, which DFT may not use (14 atoms): 10 s on 4 vCPUs (AMD EPYC).", "r²SCAN+rVV10 single point, 4 runs (14 atoms): from 17 s (16 k-points, spin-polarised) to 44 s (24 k-points, spin-polarised) on 4 vCPUs, summing to 1.8 min.", "r²SCAN+rVV10 single point, 41 runs: from 6 s (14 atoms, 96 k-points, spin-polarised, light settings) to 11 min (56 atoms, 140 k-points, spin-polarised) on 16 vCPUs, summing to 37 min.", "r²SCAN+rVV10 relaxation, 14 runs (spin-polarised): from 12 s (14 atoms, 32 k-points, 2 steps) to 5.8 min (56 atoms, 75 k-points, 3 steps) on 16 vCPUs, summing to 27 min.", "r²SCAN+rVV10 single point with band energies, 5 runs (spin-polarised): from 3.2 min (56 atoms, 140 k-points, bands at 45 k-points) to 10 min (56 atoms, 140 k-points, bands at 197 k-points) on 16 vCPUs, summing to 28 min.", "The learned potential PET-OMat, relaxations of the shaken end members, with the choice of their supercell (56 atoms): 42 s on 4 vCPUs (AMD EPYC).", "icet and the learned potential PET-OMat, search for a special quasirandom structure, and its relaxation to start DFT from (56 atoms): 2.0 min on 4 vCPUs (AMD EPYC).", "r²SCAN+rVV10 relaxation, unconverged, 3 runs (56 atoms, 75 k-points, spin-polarised): from 11 min (6 steps) to 15 min (7 steps) on 16 vCPUs (Intel Xeon), summing to 39 min.", "Together these used 35 vCPU-hours.", "Its runs, timed or not, include those on its pure end members."]}}